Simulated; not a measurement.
{"series": "Core levels after a step on hydroxylated monoclinic ZrO₂(001), with 7.5 bridging OH per nm²: first a precursor of Hf binds at O–H and loses NMe₂ as HNMe₂; and in this step H₂O replaces the grafted group's NMe₂ with OH, releasing HNMe₂", "what_changes": "the rest of the precursor", "about": "These values are gathered from the members' own records, and the series may have further members that aren't given here. A pair of members is compared in the methods that have both. The methods disagree on it if two put it in opposite orders, each by more than any stated margin, and it's otherwise too close to tell if one is within that margin. Signs are counted likewise. A percentage is null where the mean size is within the margin. Agreement between methods doesn't show that they're right.", "quantities": [{"quantity": "Hf 4f7/2 binding energy from the clean face's vacuum level, in eV", "methods_and_checks": ["Plane-wave PAW DFT in VASP 6.6.1, as the difference of total energies with and without a core hole, corrected on a surface for the hole's periodic images. Each functional takes the same structure, which r²SCAN+rVV10 in our DFT code relaxed, mostly from a learned potential's proposal. Each element's binding energies are tied to one measured line, so the functionals' agreement on their size shows little, and it's their changes between members that test them. The runs have a frozen core, and on our test molecules r²SCAN's 2p shifts of Al, Si, P and S were on average 6 to 7% larger than all-electron PySCF's, by up to 0.6 eV, and some metals' were off by as large a share or more. A small shift whose initial- and final-state parts nearly cancel can be off by a larger one. A member with unlike atoms of an element gives the sort that its note names. Unless the quantity names an element, that atom can be of another element from one member to the next, as the one that binds comes first. Outside metals each face has its own zero, its vacuum level, so a change of binding energy between faces includes that of their potentials, and spectra wouldn't show it as it stands. Members can differ in their site and coverage, and their own records have the known errors."], "members": [{"member": "Hf(NMe₂)₄", "note": "4f7/2 of Hf in C4H13HfN2O, bonded to 2 N and O, and to 3 O of the surface; its sort is unchecked against measurements", "r²SCAN": 20.66, "HSE06": 20.67, "PBEsol": 20.3}, {"member": "HfCp(NMe₂)₃", "note": "4f7/2 of Hf in C7H12HfNO, bonded to O, N and 5 C, and to 3 O of the surface; its sort is unchecked against measurements", "r²SCAN": 21.47, "HSE06": 21.43, "PBEsol": 21.13}], "agreement": {"margin": 0.1, "all methods": {"on_each_member's_sign": {"agree": 2, "disagree": 0}, "on_each_pair's_order": {"agree": 1, "disagree": 0}}, "HSE06 against r²SCAN": {"on_each_member's_sign": {"agree": 2, "disagree": 0}, "on_each_pair's_order": {"agree": 1, "disagree": 0}, "mean_difference": -0.015, "mean_absolute_difference_as_percent_of_the_mean_size": 0.1, "mean_absolute_difference_in_changes_between_members_as_percent_of_their_mean_size": 6.2}, "PBEsol against r²SCAN": {"on_each_member's_sign": {"agree": 2, "disagree": 0}, "on_each_pair's_order": {"agree": 1, "disagree": 0}, "mean_difference": -0.35, "mean_absolute_difference_as_percent_of_the_mean_size": 1.7, "mean_absolute_difference_in_changes_between_members_as_percent_of_their_mean_size": 2.5}}}, {"quantity": "O 1s binding energy from the clean face's vacuum level, in eV", "methods_and_checks": ["Plane-wave PAW DFT in VASP 6.6.1, as the difference of total energies with and without a core hole, corrected on a surface for the hole's periodic images. Each functional takes the same structure, which r²SCAN+rVV10 in our DFT code relaxed, mostly from a learned potential's proposal. Each element's binding energies are tied to one measured line, so the functionals' agreement on their size shows little, and it's their changes between members that test them. The runs have a frozen core, and on our test molecules r²SCAN's 2p shifts of Al, Si, P and S were on average 6 to 7% larger than all-electron PySCF's, by up to 0.6 eV, and some metals' were off by as large a share or more. A small shift whose initial- and final-state parts nearly cancel can be off by a larger one. A member with unlike atoms of an element gives the sort that its note names. Unless the quantity names an element, that atom can be of another element from one member to the next, as the one that binds comes first. Outside metals each face has its own zero, its vacuum level, so a change of binding energy between faces includes that of their potentials, and spectra wouldn't show it as it stands. Members can differ in their site and coverage, and their own records have the known errors."], "members": [{"member": "Hf(NMe₂)₄", "note": "1s of O in C4H13HfN2O, bonded to H and Hf, and to Zr of the surface; its sort is unchecked against measurements", "r²SCAN": 536.72, "HSE06": 536.74, "PBEsol": 536.71}, {"member": "HfCp(NMe₂)₃", "note": "1s of O in C7H12HfNO, bonded to H and Hf, and to Zr of the surface; its sort is unchecked against measurements", "r²SCAN": 536.81, "HSE06": 536.81, "PBEsol": 536.82}], "agreement": {"margin": 0.1, "all methods": {"on_each_member's_sign": {"agree": 2, "disagree": 0}, "on_each_pair's_order": {"agree": 0, "disagree": 0, "too_close_to_tell": 1}}, "HSE06 against r²SCAN": {"on_each_member's_sign": {"agree": 2, "disagree": 0}, "on_each_pair's_order": {"agree": 0, "disagree": 0, "too_close_to_tell": 1}, "mean_difference": 0.01, "mean_absolute_difference_as_percent_of_the_mean_size": 0.0, "mean_absolute_difference_in_changes_between_members_as_percent_of_their_mean_size": null}, "PBEsol against r²SCAN": {"on_each_member's_sign": {"agree": 2, "disagree": 0}, "on_each_pair's_order": {"agree": 0, "disagree": 0, "too_close_to_tell": 1}, "mean_difference": 0.0, "mean_absolute_difference_as_percent_of_the_mean_size": 0.0, "mean_absolute_difference_in_changes_between_members_as_percent_of_their_mean_size": null}}}, {"quantity": "N 1s binding energy from the clean face's vacuum level, in eV", "methods_and_checks": ["Plane-wave PAW DFT in VASP 6.6.1, as the difference of total energies with and without a core hole, corrected on a surface for the hole's periodic images. Each functional takes the same structure, which r²SCAN+rVV10 in our DFT code relaxed, mostly from a learned potential's proposal. Each element's binding energies are tied to one measured line, so the functionals' agreement on their size shows little, and it's their changes between members that test them. The runs have a frozen core, and on our test molecules r²SCAN's 2p shifts of Al, Si, P and S were on average 6 to 7% larger than all-electron PySCF's, by up to 0.6 eV, and some metals' were off by as large a share or more. A small shift whose initial- and final-state parts nearly cancel can be off by a larger one. A member with unlike atoms of an element gives the sort that its note names. Unless the quantity names an element, that atom can be of another element from one member to the next, as the one that binds comes first. Outside metals each face has its own zero, its vacuum level, so a change of binding energy between faces includes that of their potentials, and spectra wouldn't show it as it stands. Members can differ in their site and coverage, and their own records have the known errors."], "members": [{"member": "Hf(NMe₂)₄", "note": "1s of N in C4H13HfN2O, bonded to 2 C and Hf; its sort is unchecked against measurements", "r²SCAN": 402.34, "HSE06": 402.39, "PBEsol": 402.5}, {"member": "HfCp(NMe₂)₃", "note": "1s of N in C7H12HfNO, bonded to 2 C and Hf; its sort is unchecked against measurements", "r²SCAN": 402.33, "HSE06": 402.39, "PBEsol": 402.51}], "agreement": {"margin": 0.1, "all methods": {"on_each_member's_sign": {"agree": 2, "disagree": 0}, "on_each_pair's_order": {"agree": 0, "disagree": 0, "too_close_to_tell": 1}}, "HSE06 against r²SCAN": {"on_each_member's_sign": {"agree": 2, "disagree": 0}, "on_each_pair's_order": {"agree": 0, "disagree": 0, "too_close_to_tell": 1}, "mean_difference": 0.055, "mean_absolute_difference_as_percent_of_the_mean_size": 0.0, "mean_absolute_difference_in_changes_between_members_as_percent_of_their_mean_size": null}, "PBEsol against r²SCAN": {"on_each_member's_sign": {"agree": 2, "disagree": 0}, "on_each_pair's_order": {"agree": 0, "disagree": 0, "too_close_to_tell": 1}, "mean_difference": 0.17, "mean_absolute_difference_as_percent_of_the_mean_size": 0.0, "mean_absolute_difference_in_changes_between_members_as_percent_of_their_mean_size": null}}}, {"quantity": "C 1s binding energy from the clean face's vacuum level, in eV", "methods_and_checks": ["Plane-wave PAW DFT in VASP 6.6.1, as the difference of total energies with and without a core hole, corrected on a surface for the hole's periodic images. Each functional takes the same structure, which r²SCAN+rVV10 in our DFT code relaxed, mostly from a learned potential's proposal. Each element's binding energies are tied to one measured line, so the functionals' agreement on their size shows little, and it's their changes between members that test them. The runs have a frozen core, and on our test molecules r²SCAN's 2p shifts of Al, Si, P and S were on average 6 to 7% larger than all-electron PySCF's, by up to 0.6 eV, and some metals' were off by as large a share or more. A small shift whose initial- and final-state parts nearly cancel can be off by a larger one. A member with unlike atoms of an element gives the sort that its note names. Unless the quantity names an element, that atom can be of another element from one member to the next, as the one that binds comes first. Outside metals each face has its own zero, its vacuum level, so a change of binding energy between faces includes that of their potentials, and spectra wouldn't show it as it stands. Members can differ in their site and coverage, and their own records have the known errors."], "members": [{"member": "Hf(NMe₂)₄", "note": "1s of C in C4H13HfN2O, bonded to 3 H and N; its sort is unchecked against measurements", "r²SCAN": 290.45, "HSE06": 290.48, "PBEsol": 290.42}, {"member": "HfCp(NMe₂)₃", "note": "1s of C in C7H12HfNO, bonded to 3 H and N; its sort is unchecked against measurements", "r²SCAN": 290.27, "HSE06": 290.32, "PBEsol": 290.23}], "agreement": {"margin": 0.1, "all methods": {"on_each_member's_sign": {"agree": 2, "disagree": 0}, "on_each_pair's_order": {"agree": 1, "disagree": 0}}, "HSE06 against r²SCAN": {"on_each_member's_sign": {"agree": 2, "disagree": 0}, "on_each_pair's_order": {"agree": 1, "disagree": 0}, "mean_difference": 0.04, "mean_absolute_difference_as_percent_of_the_mean_size": 0.0, "mean_absolute_difference_in_changes_between_members_as_percent_of_their_mean_size": 11.1}, "PBEsol against r²SCAN": {"on_each_member's_sign": {"agree": 2, "disagree": 0}, "on_each_pair's_order": {"agree": 1, "disagree": 0}, "mean_difference": -0.035, "mean_absolute_difference_as_percent_of_the_mean_size": 0.0, "mean_absolute_difference_in_changes_between_members_as_percent_of_their_mean_size": 5.6}}}, {"quantity": "shift from the substrate's own line, of a surface atom that the species has changed, in eV", "methods_and_checks": ["Plane-wave PAW DFT in VASP 6.6.1, as the difference of total energies with and without a core hole, corrected on a surface for the hole's periodic images. Each functional takes the same structure, which r²SCAN+rVV10 in our DFT code relaxed, mostly from a learned potential's proposal. Each element's binding energies are tied to one measured line, so the functionals' agreement on their size shows little, and it's their changes between members that test them. The runs have a frozen core, and on our test molecules r²SCAN's 2p shifts of Al, Si, P and S were on average 6 to 7% larger than all-electron PySCF's, by up to 0.6 eV, and some metals' were off by as large a share or more. A small shift whose initial- and final-state parts nearly cancel can be off by a larger one. A member with unlike atoms of an element gives the sort that its note names. Unless the quantity names an element, that atom can be of another element from one member to the next, as the one that binds comes first. Outside metals each face has its own zero, its vacuum level, so a change of binding energy between faces includes that of their potentials, and spectra wouldn't show it as it stands. Members can differ in their site and coverage, and their own records have the known errors."], "members": [{"member": "Hf(NMe₂)₄", "note": "1s of surface O bonded to 2 Zr, and to Hf of the species; its sort is unchecked against measurements", "r²SCAN": -0.37, "HSE06": -0.38, "PBEsol": -0.37}, {"member": "HfCp(NMe₂)₃", "note": "1s of surface O bonded to 2 Zr, and to Hf of the species; the mean of 1 at -0.40 and 1 at -0.03 in r²SCAN; its sort is unchecked against measurements", "r²SCAN": -0.21, "HSE06": -0.22, "PBEsol": -0.19}], "agreement": {"margin": 0.1, "all methods": {"on_each_member's_sign": {"agree": 2, "disagree": 0}, "on_each_pair's_order": {"agree": 1, "disagree": 0}}, "HSE06 against r²SCAN": {"on_each_member's_sign": {"agree": 2, "disagree": 0}, "on_each_pair's_order": {"agree": 1, "disagree": 0}, "mean_difference": -0.01, "mean_absolute_difference_as_percent_of_the_mean_size": 3.4, "mean_absolute_difference_in_changes_between_members_as_percent_of_their_mean_size": 0.0}, "PBEsol against r²SCAN": {"on_each_member's_sign": {"agree": 2, "disagree": 0}, "on_each_pair's_order": {"agree": 1, "disagree": 0}, "mean_difference": 0.01, "mean_absolute_difference_as_percent_of_the_mean_size": 3.4, "mean_absolute_difference_in_changes_between_members_as_percent_of_their_mean_size": 12.5}}}]}